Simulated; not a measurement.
{"formula": "YCuSe2", "space_group": "P1", "property": "spin–orbit splittings at the band edges", "method": {"name": "r²SCAN with spin–orbit coupling", "program": "dft", "known_error": "In our tests on 11 semiconductors with no atom heavier than tellurium, r²SCAN's split-off energies were typically 5% under the measured ones (in Carrier and Wei, arXiv:cond-mat/0403409), while its gaps are usually too narrow, and its spin splittings have had only one test against measurement (Sakano et al., arXiv:1205.3005)."}, "notes": ["The bands, and so the gap, were made self-consistent with spin–orbit coupling, with no atom moved.", "Coordinates of k are in the reciprocal axes of the conventional cell.", "The remaining notes are on the crystal's structure and ground state.", "r²SCAN puts Cu's and Ag's filled d levels too high, so such a compound's gap is typically 0.6 to 1.1 eV too narrow, and can close."], "caution": "The crystal's structure or ground state is in some doubt; see the notes after the results.", "structure": {"cell": {"a": 5.725, "b": 5.729, "c": 7.041, "alpha": 111.76, "beta": 113.81, "gamma": 90.73}, "sites": [["Y", "1a", 0, 0, 0], ["Y", "1a", 0.2425, 0.7352, 0.5023], ["Cu", "1a", 0.5624, 0.0423, 0.3705], ["Cu", "1a", 0.5679, 0.3037, 0.867], ["Se", "1a", 0.0061, 0.5066, 0.0196], ["Se", "1a", 0.2456, 0.2298, 0.4907], ["Se", "1a", 0.4958, 0.9825, 0.9912], ["Se", "1a", 0.7534, 0.7447, 0.5186]], "relaxed_in": "r²SCAN", "starting_structure": "a calculated one from the Alexandria database"}, "values": {"r²SCAN_gap_without_the_coupling_eV": 0.94, "r²SCAN_gap_with_the_coupling_eV": 0.91, "valence_top_at": "near k = (0.02, 0, 0)", "conduction_bottom_at": "zone-boundary point k = (0, 0, 0.5)", "valence_spin_splitting_meV": 8, "valence_spin_splitting_coefficient_α_eV_Å": 0.18, "conduction_spin_splitting_meV": 0, "conduction_spin_splitting_coefficient_α_eV_Å": 0.09}, "ground_state": {"method": "r²SCAN", "program": "dft", "energy_above_hull_meV_per_atom": 80, "magnetic_order": "none"}, "notes_on_the_results": {"notes": ["Without the coupling, neither edge is a threefold level that lies clear of the other bands, so no split-off energy is given.", "Spins at the valence edge: the band's two branches lie 8.0 meV apart. The edge lies 0.025 Å⁻¹ from Γ, where time reversal makes them meet, and 1.1 meV higher than the band there. Near Γ they part by 2αk, with a linear coefficient α of 0.18 eV Å roughly along [3 1 2] and next to nothing across it. The spins keep mostly to one axis, roughly along [0 2 1]. Their component along it makes up 92% of their squared length, with each direction of k weighted by its splitting squared. Rashba's pattern makes up 40% of the spins' squared length, with the same weights.", "Spins at the conduction edge: the band's two branches lie within 1 meV of each other. Near the zone-boundary point k = (0, 0, 0.5) they part by 2αk, with a linear coefficient α of 0.09 eV Å roughly along [2 −1 −1], under 0.05 roughly along [0 3 −1], and next to nothing at right angles to both. The spins mix Rashba's pattern with Dresselhaus's. Their component along any one axis makes up at most 84% of their squared length, with each direction of k weighted by its splitting squared. Rashba's pattern makes up 68% of the spins' squared length, with the same weights.", "The remaining notes are on the crystal's structure and ground state.", "Another structure of this formula, one built by analogy with a form of CuScSe₂, in space group C2/m, lies 77 meV per atom below the crystal."]}, "run_times": {"this_property": ["r²SCAN+SOC single point with band energies (8 atoms, 4×4×4 k-mesh, with a search for the band edges over many further k-points): 67 s on 16 vCPUs (Intel Xeon)."]}}